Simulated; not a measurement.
{"formula": "BaUSi2O8", "space_group": "Cmcm", "property": "electric field gradients and quadrupole couplings", "method": {"name": "r²SCAN", "program": "dft", "known_error": "In our tests on 74 crystals, 83 quadrupole couplings of various elements lay typically 10% from the measured ones, and within 25% four times in five, though small ones can be far off."}, "notes": ["The gradients are for atoms at rest. Vzz is the tensor's principal value of largest size. A coupling is the size of eQVzz/h, for the isotope's tabulated quadrupole moment Q (Stone, IAEA, INDC(NDS)-0833, 2021). A site's number counts its element's sites in the structure's order. The gradients are calculated with harder PAW data than usual, which can change the gradients at elements other than U by about a tenth.", "Spin–orbit coupling is left out, which can move the gradients at and beside U. In our tests it moved some heavy elements' by next to nothing, and Bi's in Bi₂Se₃ by over half.", "The remaining notes are on the crystal's structure and ground state.", "Where empty 5f levels set the gap, that in r²SCAN can be far narrower than a hybrid functional's, and we haven't tested it against measurement.", "With spin–orbit coupling a gap in r²SCAN is usually too narrow, so it needn't be nearer the real one than the gap without."], "structure": {"cell": {"a": 5.693, "b": 16.42, "c": 7.656}, "sites": [["Ba", "4c", 0, 0.2901, 0.25], ["U", "4c", 0, 0.6216, 0.25], ["Si", "8f", 0, 0.0957, 0.5409], ["O", "4a", 0, 0, 0], ["O", "4c", 0, 0.5115, 0.25], ["O", "4c", 0, 0.733, 0.25], ["O", "4c", 0, 0.8935, 0.25], ["O", "16h", 0.2307, 0.1405, 0.0365]], "relaxed_in": "r²SCAN", "starting_structure": "a calculated one from the Materials Project"}, "values": {"sites": {"Ba": {"Vzz_1e21_V_per_m2": 7.76, "asymmetry": 0.23, "isotope": "137Ba", "quadrupole_coupling_size_MHz": 44.3, "highest_NQR_line_MHz": 22.3}, "U": {"Vzz_1e21_V_per_m2": 85.3, "asymmetry": 0.29, "Vzz_axis": "along b (towards a neighbouring O)"}, "Si": {"Vzz_1e21_V_per_m2": 1.47, "asymmetry": 0.44}, "O1": {"Vzz_1e21_V_per_m2": 9.46, "asymmetry": 0.04, "isotope": "17O", "quadrupole_coupling_size_MHz": 5.86, "highest_NQR_line_MHz": 1.76}, "O2": {"Vzz_1e21_V_per_m2": 1.53, "asymmetry": 0.17, "isotope": "17O", "quadrupole_coupling_size_MHz": 0.95, "highest_NQR_line_MHz": 0.283}, "O3": {"Vzz_1e21_V_per_m2": -1.15, "asymmetry": 0.37, "isotope": "17O", "quadrupole_coupling_size_MHz": 0.71, "highest_NQR_line_MHz": 0.208}, "O4": {"Vzz_1e21_V_per_m2": 9.17, "asymmetry": 0.33, "isotope": "17O", "quadrupole_coupling_size_MHz": 5.68, "highest_NQR_line_MHz": 1.67}, "O5": {"Vzz_1e21_V_per_m2": 4.01, "asymmetry": 0.71, "isotope": "17O", "quadrupole_coupling_size_MHz": 2.48, "highest_NQR_line_MHz": 0.689}}}, "ground_state": {"method": "r²SCAN", "program": "dft", "energy_above_hull_meV_per_atom": 6, "magnetic_order": "none"}, "run_times": {"this_property": ["r²SCAN single point with electric field gradients (24 atoms, 120 k-points, 800 eV cutoff): 31 s on 16 vCPUs (AMD EPYC)."]}}